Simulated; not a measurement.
{"formula": "Rb2SiOSe2", "space_group": "C2/m", "property": "band gap", "method": {"name": "HSE06, without phonons or spin–orbit coupling, but for the values that name the coupling", "program": "dft", "known_error": "In our tests on 150 semiconductors to which it gave 1 to 4 eV, HSE06 missed the measured gap by 0.3 eV on average, and was up to about 1 eV too narrow in ionic ones."}, "notes": ["In our tests on 16 gaps under 4 eV, HSE06 with the coupling was 0.2 eV narrower than measured on average, and it can be 1 eV narrower in an ionic crystal.", "Coordinates of k are in the reciprocal axes of the conventional cell."], "structure": {"cell": {"a": 13.931, "b": 6.802, "c": 9.765, "beta": 130.28}, "sites": [["Rb", "4i", 0.0701, 0, 0.324], ["Rb", "4i", 0.2949, 0, 0.1935], ["Si", "4i", 0.401, 0, 0.8458], ["O", "4g", 0, 0.3245, 0], ["Se", "4i", 0.2145, 0, 0.776], ["Se", "4i", 0.3953, 0, 0.6141]], "relaxed_in": "r²SCAN+rVV10", "starting_structure": "a calculated one, made by putting other elements into a structure from the Materials Project or the Crystallography Open Database and relaxing it with the learned potential PET-OMat"}, "values": {"band_gap_eV": 3.81, "gap_type": "indirect", "valence_top_at": "zone-boundary point k = (1, 0, −0.5)", "conduction_bottom_at": "Γ", "least_direct_gap_eV": 3.93, "least_direct_gap_at": "Γ", "band_gap_with_spin_orbit_eV": 3.74}, "ground_state": {"method": "r²SCAN+rVV10", "program": "dft", "energy_above_hull_meV_per_atom": 76, "band_gap_eV": 3.25, "magnetic_order": "none"}, "notes_on_the_results": {"notes": ["The gap with spin–orbit coupling is HSE06's, less the 0.07 eV that the coupling takes from the gap in r²SCAN on this structure."]}, "run_times": {"this_property": ["HSE06 single point with band energies (12 atoms, 18 k-points, bands at 5 k-points): 25 s on 16 vCPUs (Intel Xeon).", "r²SCAN single point, 2 runs (12 atoms): 13 s (36 k-points) and 25 s (120 k-points) on 4 vCPUs (Intel Xeon).", "r²SCAN single point with band energies (12 atoms, 36 k-points, bands at 67 k-points): 6 s on 16 vCPUs (AMD EPYC).", "r²SCAN single point with band energies (12 atoms, 36 k-points, bands at 29 k-points): 10 s on 4 vCPUs (AMD EPYC).", "r²SCAN+SOC single point with band energies (12 atoms, 36 k-points, with a search for the band edges over many further k-points): 9 s on 16 vCPUs (AMD EPYC).", "Together these used 14 vCPU-minutes.", "Of these, the runs added for a study of the band edges with spin–orbit coupling (methods run: r²SCAN, r²SCAN+SOC) used 7.2 vCPU-minutes.", "A calculation may also rest on runs that weren't added for it."]}}